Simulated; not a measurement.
{"series": "The ions of TaClₙ(NEt2), in the gas", "what_changes": "the number of Cl ligands, n", "about": "These values are gathered from the members' own records, and the series may have further members that aren't given here. A pair of members is compared in the methods that have both. The methods disagree on it if two put it in opposite orders, each by more than any stated margin, and it's otherwise too close to tell if one is within that margin. Signs are counted likewise. A percentage is null where the mean size is within the margin. Agreement between methods doesn't show that they're right.", "quantities": [{"quantity": "the vertical ionisation energy, in eV", "methods_and_checks": ["Single points in PySCF, in a triple-zeta basis with diffuse functions (quadruple zeta for CCSD(T)), on ωB97X-D3(BJ) structures, with a shared spin–orbit shift and, unless the value is vertical, zero-point energy. A member may never have been made. The check that follows covers only the members that are marked as within it. On 24 measured vertical ionisation energies of transition metals' compounds (d⁰ and d¹⁰ halides and oxides, metallocenes and two carbonyls), ωB97M-V is off by a mean of 0.22 eV (2.3%), which passes the limit of 5% that was set beforehand, as do its trends."], "members": [{"member": "Ta(NEt2)", "note": "The lowest state of Ta(NEt2)⁺ at the neutral's structure differs from the neutral's by more than one electron's orbital, so a spectrum's first strong band may be another's. In the reference determinant of B2GP-PLYP-D3(BJ), Ta(NEt2) is a mixture of spins (⟨S²⟩ is 2.19, against 2.00 for a pure triplet), which makes B2GP-PLYP-D3(BJ) less sure.", "ωB97M-V": 6.62, "PBE0-D3(BJ)": 6.3, "r²SCAN-D4": 6.33, "B2GP-PLYP-D3(BJ)": 6.44, "CCSD(T)": 6.58}, {"member": "TaCl4(NEt2)", "ωB97M-V": 9.6, "PBE0-D3(BJ)": 9.34, "r²SCAN-D4": 9.14, "B2GP-PLYP-D3(BJ)": 9.61}], "agreement": {"margin": 0.05, "all methods": {"on_each_member's_sign": {"agree": 2, "disagree": 0}, "on_each_pair's_order": {"agree": 1, "disagree": 0}}, "PBE0-D3(BJ) against ωB97M-V": {"on_each_member's_sign": {"agree": 2, "disagree": 0}, "on_each_pair's_order": {"agree": 1, "disagree": 0}, "mean_difference": -0.29, "mean_absolute_difference_as_percent_of_the_mean_size": 3.6, "mean_absolute_difference_in_changes_between_members_as_percent_of_their_mean_size": 2.0}, "r²SCAN-D4 against ωB97M-V": {"on_each_member's_sign": {"agree": 2, "disagree": 0}, "on_each_pair's_order": {"agree": 1, "disagree": 0}, "mean_difference": -0.375, "mean_absolute_difference_as_percent_of_the_mean_size": 4.6, "mean_absolute_difference_in_changes_between_members_as_percent_of_their_mean_size": 5.7}, "B2GP-PLYP-D3(BJ) against ωB97M-V": {"on_each_member's_sign": {"agree": 2, "disagree": 0}, "on_each_pair's_order": {"agree": 1, "disagree": 0}, "mean_difference": -0.085, "mean_absolute_difference_as_percent_of_the_mean_size": 1.2, "mean_absolute_difference_in_changes_between_members_as_percent_of_their_mean_size": 6.4}}}, {"quantity": "the adiabatic ionisation energy, in eV", "methods_and_checks": ["Single points in PySCF, in a triple-zeta basis with diffuse functions (quadruple zeta for CCSD(T)), on ωB97X-D3(BJ) structures, with a shared spin–orbit shift and, unless the value is vertical, zero-point energy. A member may never have been made. Each ion has the lowest form that any start reached. Other isomers weren't searched for, and may lie lower. The check that follows covers only the members that are marked as within it. On 23 measured adiabatic ionisation energies of transition metals' compounds (small oxides, carbonyls, Cp compounds and three monofluorides), ωB97M-V is off by a mean of 0.22 eV (2.9%), which passes the limit of 5% that was set beforehand, as do its trends."], "members": [{"member": "Ta(NEt2)", "note": "Ta(NEt2)⁺ has 1 new Ta–H contact at a bonding distance (2.31 Å). So this value isn't comparable with an intact ion's. In the reference determinant of B2GP-PLYP-D3(BJ), Ta(NEt2) is a mixture of spins (⟨S²⟩ is 2.19, against 2.00 for a pure triplet), which makes B2GP-PLYP-D3(BJ) less sure. The doublet of Ta(NEt2)⁺ lies too close to its quartet to be sure of its spin.", "ωB97M-V": 6.45, "PBE0-D3(BJ)": 6.11, "r²SCAN-D4": 6.13, "B2GP-PLYP-D3(BJ)": 6.27, "CCSD(T)": 6.43}, {"member": "TaCl4(NEt2)", "note": "In ωB97M-V the form found of TaCl4(NEt2)⁺ lies 0.07 eV above TaCl4 and NEt2⁺ (rearranged), so it's at best metastable, and a loose complex of those would be lower.", "ωB97M-V": 8.37, "PBE0-D3(BJ)": 8.2, "r²SCAN-D4": 8.1, "B2GP-PLYP-D3(BJ)": 8.41}], "agreement": {"margin": 0.05, "all methods": {"on_each_member's_sign": {"agree": 2, "disagree": 0}, "on_each_pair's_order": {"agree": 1, "disagree": 0}}, "PBE0-D3(BJ) against ωB97M-V": {"on_each_member's_sign": {"agree": 2, "disagree": 0}, "on_each_pair's_order": {"agree": 1, "disagree": 0}, "mean_difference": -0.255, "mean_absolute_difference_as_percent_of_the_mean_size": 3.4, "mean_absolute_difference_in_changes_between_members_as_percent_of_their_mean_size": 8.9}, "r²SCAN-D4 against ωB97M-V": {"on_each_member's_sign": {"agree": 2, "disagree": 0}, "on_each_pair's_order": {"agree": 1, "disagree": 0}, "mean_difference": -0.295, "mean_absolute_difference_as_percent_of_the_mean_size": 4.0, "mean_absolute_difference_in_changes_between_members_as_percent_of_their_mean_size": 2.6}, "B2GP-PLYP-D3(BJ) against ωB97M-V": {"on_each_member's_sign": {"agree": 2, "disagree": 0}, "on_each_pair's_order": {"agree": 1, "disagree": 0}, "mean_difference": -0.07, "mean_absolute_difference_as_percent_of_the_mean_size": 1.5, "mean_absolute_difference_in_changes_between_members_as_percent_of_their_mean_size": 11.5}}}, {"quantity": "the adiabatic electron affinity, in eV", "methods_and_checks": ["Single points in PySCF, in a triple-zeta basis with diffuse functions (quadruple zeta for CCSD(T)), on ωB97X-D3(BJ) structures, with a shared spin–orbit shift and, unless the value is vertical, zero-point energy. A member may never have been made. Each ion has the lowest form that any start reached. Other isomers weren't searched for, and may lie lower. The check that follows covers only the members that are marked as within it. On 36 measured adiabatic electron affinities of transition metals' compounds (mostly oxides and carbonyls, with only two halides), ωB97M-V is off by a mean of 0.20 eV (9.8%), which passes the limit of 12% that was set beforehand, as do its trends."], "members": [{"member": "Ta(NEt2)", "note": "In the reference determinant of B2GP-PLYP-D3(BJ), Ta(NEt2) is a mixture of spins (⟨S²⟩ is 2.19, against 2.00 for a pure triplet), which makes B2GP-PLYP-D3(BJ) less sure.", "ωB97M-V": 0.18, "PBE0-D3(BJ)": 0.28, "r²SCAN-D4": 0.22, "B2GP-PLYP-D3(BJ)": 0.1, "CCSD(T)": 0.29}, {"member": "TaCl4(NEt2)", "ωB97M-V": 2.12, "PBE0-D3(BJ)": 1.89, "r²SCAN-D4": 1.78, "B2GP-PLYP-D3(BJ)": 1.84}], "agreement": {"margin": 0.05, "all methods": {"on_each_member's_sign": {"agree": 2, "disagree": 0}, "on_each_pair's_order": {"agree": 1, "disagree": 0}}, "PBE0-D3(BJ) against ωB97M-V": {"on_each_member's_sign": {"agree": 2, "disagree": 0}, "on_each_pair's_order": {"agree": 1, "disagree": 0}, "mean_difference": -0.065, "mean_absolute_difference_as_percent_of_the_mean_size": 14.3, "mean_absolute_difference_in_changes_between_members_as_percent_of_their_mean_size": 17.0}, "r²SCAN-D4 against ωB97M-V": {"on_each_member's_sign": {"agree": 2, "disagree": 0}, "on_each_pair's_order": {"agree": 1, "disagree": 0}, "mean_difference": -0.15, "mean_absolute_difference_as_percent_of_the_mean_size": 16.5, "mean_absolute_difference_in_changes_between_members_as_percent_of_their_mean_size": 19.6}, "B2GP-PLYP-D3(BJ) against ωB97M-V": {"on_each_member's_sign": {"agree": 2, "disagree": 0}, "on_each_pair's_order": {"agree": 1, "disagree": 0}, "mean_difference": -0.18, "mean_absolute_difference_as_percent_of_the_mean_size": 15.7, "mean_absolute_difference_in_changes_between_members_as_percent_of_their_mean_size": 10.3}}}, {"quantity": "the peak of the total cross section for ionisation by electrons, in Å²", "methods_and_checks": ["The binary-encounter-Bethe (BEB) model, on PySCF's Hartree–Fock orbitals with its threshold moved to DFT's ionisation energy, or on G₀W₀'s levels from ωB97X-D3(BJ). Both have core potentials beyond Ne. On 1 measured peak cross section of a transition metal's compound, BEB on Hartree–Fock's levels is off by 0.30 Å² (2.0%), but that is too few to judge."], "members": [{"member": "Ta(NEt2)", "note": "In the reference determinant of B2GP-PLYP-D3(BJ), Ta(NEt2) is a mixture of spins (⟨S²⟩ is 2.19, against 2.00 for a pure triplet), which makes B2GP-PLYP-D3(BJ) less sure.", "BEB on Hartree–Fock's levels": 19.1, "BEB on G₀W₀'s levels": 22.1}, {"member": "TaCl4(NEt2)", "BEB on Hartree–Fock's levels": 27.6, "BEB on G₀W₀'s levels": 32.0}], "agreement": {"BEB on G₀W₀'s levels against BEB on Hartree–Fock's levels": {"on_each_member's_sign": {"agree": 2, "disagree": 0}, "on_each_pair's_order": {"agree": 1, "disagree": 0}, "mean_difference": 3.7, "mean_absolute_difference_as_percent_of_the_mean_size": 15.8, "mean_absolute_difference_in_changes_between_members_as_percent_of_their_mean_size": 16.5}}}, {"quantity": "the mean static electronic polarisability, in Å³", "methods_and_checks": ["ωB97M-V without its VV10 term, in PySCF, with all electrons in x2c-TZVPPall and diffuse functions. The polarisability is the electronic part alone, from the dipole in small static fields. The check that follows covers only the members that are marked as within it. On 16 measured polarisabilities (of hydrides, halides, three metallocenes and OsO4), ωB97M-V is off by a mean of 0.31 Å³ (3.6%), which passes the limit of 6% that was set beforehand, as do its trends."], "members": [{"member": "Ta(NEt2)", "note": "In the reference determinant of B2GP-PLYP-D3(BJ), Ta(NEt2) is a mixture of spins (⟨S²⟩ is 2.19, against 2.00 for a pure triplet), which makes B2GP-PLYP-D3(BJ) less sure.", "ωB97M-V": 21.0}, {"member": "TaCl4(NEt2)", "ωB97M-V": 23.7}]}]}